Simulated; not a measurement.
{"formula": "Ba3SrTa2O9", "space_group": "P6_3/m", "property": "lattice thermal conductivity", "of": {"temperature_K": 300}, "method": {"name": "the phonons' Boltzmann equation with three-phonon, four-phonon and isotope scattering, and wave-like tunnelling between branches, on forces from r²SCAN", "program": "The DFT code, phono3py 4.13 and FourPhonon 1.3, with our own scripts for the force constants", "known_error": "In our tests near 300 K, some in PBEsol, crystals that were too anharmonic for this method or had imaginary modes came out at 0.3 to 4 times the measured value."}, "notes": ["An element's sites are numbered in the order in which the structure lists them.", "Wavevectors q are in the reciprocal axes of the conventional cell.", "The values leave out spin–orbit coupling.", "The remaining notes are on the crystal's structure and ground state.", "In a wide-gap oxide of Ti, V, Nb, Ta, Mo or W, the gap in r²SCAN is typically 0 to 15% below the measured edge of absorption, by our tests."], "caution": "Some of these results are doubtful; see the notes after them.", "values": {"conductivity_W_per_m_K": null}, "structure": {"cell": {"a": 6.084, "c": 15.465}, "sites": [["Ba", "2a", 0, 0, 0.25], ["Ba", "4f", "1/3", "2/3", 0.1194], ["Sr", "2b", 0, 0, 0], ["Ta", "4f", "1/3", "2/3", 0.6544], ["O", "6h", 0.4758, 0.0452, 0.25], ["O", "12i", 0.1147, 0.3551, 0.5986]], "relaxed_in": "r²SCAN", "starting_structure": "a measured one from the Crystallography Open Database"}, "ground_state": {"method": "r²SCAN", "program": "dft", "energy_above_hull_meV_per_atom": 0, "magnetic_order": "none"}, "notes_on_the_results": {"notes": ["The conductivity isn't settled, since at 300 K the calculated widths of its phonons are on average 11.2% of their frequencies, and we trust this perturbation theory only up to 8%. The fitted force constants give no imaginary phonon.", "The solution itself came to 0.83 W/(m K), as a mean over directions. That and the figures below may be far off, and count as no values. In our tests, crystals that were too anharmonic mostly came out at 0.4 to 0.9 times their measured conductivities, but CuI at 4 times. The force constants were fitted to the forces in 48 randomly displaced supercells, with Born charges found by perturbation theory with r²SCAN.", "By direction, the solution came to 0.89 W/(m K) in the plane of a and b, and 0.69 along c.", "The heat capacity is 2.06 MJ/(m³ K). In displacements as large as classical thermal motion's, the cubic forces are 16% of the harmonic ones. The strongest bonds set that figure, which says little of a loosely held atom. Over all the modes, most of which carry little heat, the phonons' widths are on average 11.2% of their frequencies. Four-phonon collisions make 22% of the scattering of those that carry the heat.", "Half of the heat is carried by phonons below 46 cm⁻¹, and nine tenths below 474, in a spectrum that reaches 815 and whose widest gap runs from 586 to 646. Half is carried by free paths of over 1.5 nm, in modes that hold 1.8% of the heat capacity. Half is carried by phonons that are faster than 2.1 km/s, and half by those that live longer than 0.77 ps. These medians follow whichever modes still carry the heat, so more scattering can raise them.", "By frequency, in steps of 100 cm⁻¹ from zero, the shares of the heat are 65, 12, 2, 6, 6, 4 and 2%, with 4% above 700. By branch, counted from the lowest at each wavevector, the first 6 carry 11, 21, 8, 3, 3 and 8%, and the other 84 together 45%.", "These are the 8 modes with the largest shares of the heat on this mesh of 147 wavevectors, each with its number of equivalent wavevectors, its frequency, speed and lifetime, and their joint share: branch 2 at q = (1/7, 0, 0), ×6, 23 cm⁻¹, 2.5 km/s, 15 ps, 16.4%; branch 6 at q = (1/7, 0, 0), ×6, 43 cm⁻¹, 3.7 km/s, 2.6 ps, 6.3%; branch 3 at q = (1/7, 0, 1/3), ×12, 28 cm⁻¹, 2.3 km/s, 2.5 ps, 3.8%; branch 3 at q = (0, 0, 1/3), ×2, 27 cm⁻¹, 3.0 km/s, 7.1 ps, 3.3%; branch 1 at q = (1/7, 0, 1/3), ×12, 23 cm⁻¹, 1.4 km/s, 4.4 ps, 2.6%; branch 1 at q = (1/7, 0, 0), ×6, 21 cm⁻¹, 2.1 km/s, 2.9 ps, 2.3%; branch 9 at q = (1/7, 0, 1/3), ×12, 50 cm⁻¹, 2.1 km/s, 1.3 ps, 1.2%; branch 2 at q = (0, 0, 1/3), ×2, 17 cm⁻¹, 2.3 km/s, 4.4 ps, 1.2%. The modes nearest Γ also stand for the longer waves that the mesh misses, so their shares, and those of the lowest frequencies, depend on the mesh. The four-phonon rates are sampled at random, so the lifetime and share of a mode that is scattered mostly that way can be far off.", "It would be 18% higher without four-phonon scattering, the same with one isotope of each element, and the same by relaxation times. Tunnelling between modes gives 55% of it, or 0.46 W/(m K), which is left out of the shares of the heat above. Our own correction for the longest sound waves, which phono3py's mesh samples poorly, gives 7% of the conductivity. In grains of 100 nm, whose walls scatter every phonon, it is 0.79 W/(m K), or 95% as much. Of the heat in those grains, tunnelling aside, half is carried below 50 cm⁻¹ and nine tenths below 494, and the lowest three branches carry 36%. With the bulk crystal's tunnelling, the conductivity within such a grain is 0.85 W/(m K) along a, 0.85 along b and 0.67 along c. Tunnelling isn't calculated again for the mean values without four-phonon scattering, with one isotope of each element and in grains, but is held at 0.46 W/(m K).", "By the fitted force constants, the lowest optical mode at Γ is 31 cm⁻¹, with 49% of its kinetic energy on O (45% on O2), 27% on Ba (27% on Ba2) and 24% on Ta; and the lowest mode of the waves that double the cell, at M, is 9 cm⁻¹, moving the atoms mostly along c, with 57% of its kinetic energy on Ba (57% on Ba2), 24% on Ta and 14% on O (10% on O2). Under 40 cm⁻¹ the fit can be off by tens of cm⁻¹, and can hide a weak instability.", "At 300 K its phonons are strongly damped. Heat then also shifts their frequencies, which is left out, and can change the value by a third or more.", "In its harmonic spectrum, by frozen waves, a mode at Γ or on the zone's boundary is too soft, beside the calculation's noise, to be sure of its frequency or that it's real."]}, "run_times": {"this_property": ["Drawing of randomly displaced supercells: 2 s on 4 vCPUs (AMD EPYC).", "r²SCAN single point, 52 runs: from 9 s (90 atoms, 2 k-points) to 48 s (150 atoms, 4 k-points) on 16 vCPUs (AMD EPYC), summing to 18 min.", "r²SCAN DFPT permittivity and Born charges with their ground state (30 atoms, 32 k-points, further k-points of its own for the field's response): 2.6 min on 4 vCPUs (Intel Xeon Platinum 8124M).", "phono3py and FourPhonon, phonon Boltzmann transport with three-phonon scattering and randomly sampled four-phonon processes, after a fit of force constants to given forces (30 atoms, 147 three-phonon q-points): 4.8 min on 16 vCPUs (AMD EPYC).", "Together these used 6.2 vCPU-hours."]}}